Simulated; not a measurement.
{"formula": "LaYPt", "space_group": "P4/nmm", "property": "relaxed structure and formation energy", "method": {"name": "r²SCAN", "program": "dft", "known_error": "On alloys and other crystals with few anions or none in our tests, it missed measured formation enthalpies by 0.05 eV per atom and volumes by 1.5% on average. Its competing phases and elements may have used any of our builds. Put on one zero, their energies agreed within 0.13 meV per atom in nine of ten, but about one magnetic run in fifty ended in another state."}, "notes": ["A learned potential took the relaxation's first steps, and DFT finished it. No distortion of lower symmetry was looked for, except any that an order of spins or orbitals brings, so the crystal may be unstable against one.", "The values with spin–orbit coupling rest on a further run, with no atom moved. All the others leave it out.", "The hull is built from a list of measured and predicted phases of these elements, in the same method. Most of those were relaxed by a learned potential and then loosely by DFT, which in a few left the potential's cell as it was.", "In our tests the cohesive energies of 22 transition metals missed by 0.4 eV per atom on average, and a compound carries its elements' errors in proportion.", "The states at the Fermi level are averaged over about 0.1 eV.", "The formation energy is relative to double hcp La, hcp Y (ferromagnetic in r²SCAN, unlike the real metal; the moments lower that metal by about 40 meV per Y atom) and fcc Pt.", "Our list of phases has no other structure of this formula, so none was compared."], "structure": {"origin_choice": 2, "cell": {"a": 4.886, "c": 7.028}, "sites": [["La", "2c", 0.25, 0.25, 0.3872], ["Y", "2a", 0.75, 0.25, 0], ["Pt", "2c", 0.25, 0.25, 0.7829]], "relaxed_in": "r²SCAN", "before_relaxation": {"source": "a calculated one from the Alexandria database", "space_group": "C2/m", "cell": {"a": 6.862, "b": 6.898, "c": 7.147, "beta": 93.66}, "sites": [["La", "4i", 0.2483, 0, 0.3865], ["Y", "4g", 0, 0.2546, 0], ["Pt", "4i", 0.2228, 0, 0.7777]]}}, "values": {"formation_energy_eV_per_atom": -0.92, "energy_above_hull_meV_per_atom": 39, "cohesive_energy_eV_per_atom": 5.5, "band_gap_eV": 0.0, "states_at_fermi_level_per_eV_per_atom": 1.12, "unenhanced_sommerfeld_coefficient_mJ_per_K2_per_mol_of_atoms": 2.64, "density_g_per_cm3": 8.37, "volume_Å3_per_atom": 27.96, "magnetic_order": "none", "formation_energy_with_spin_orbit_eV_per_atom": -0.913, "band_gap_with_spin_orbit_eV": 0.0, "states_at_fermi_level_with_spin_orbit_per_eV_per_atom": 1.1, "dimensions_of_bonding": 3, "is_polar": false, "nearest_neighbours_Å": {"La–Pt": 2.78, "Y–Pt": 2.88}, "neighbours": {"La": "1 Pt at 2.78 Å, 4 Y at 3.66 Å and 4 La at 3.80 Å [4 more Pt at 3.66 Å]", "Y": "4 Pt at 2.88 Å, 4 Y at 3.46 Å and 4 La at 3.66 Å [distorted cuboctahedron]", "Pt": "1 La at 2.78 Å and 4 Y at 2.88 Å"}, "lowest_mixture_of_other_formulas": [{"formula": "La7Pt3", "space_group": "P6_3mc", "share_of_atoms": 0.435, "formation_energy_eV_per_atom": -0.844, "structure_is_from": "the Materials Project"}, {"formula": "Y2Pt", "space_group": "Pnma", "share_of_atoms": 0.435, "formation_energy_eV_per_atom": -0.998, "structure_is_from": "the Materials Project"}, {"formula": "La2Y3Pt4", "space_group": "P2_1/c", "share_of_atoms": 0.13, "formation_energy_eV_per_atom": -1.214, "structure_is_from": "Alexandria"}], "energy_above_that_mixture_meV_per_atom": 39}, "notes_on_the_results": {"notes": ["The crystal's relaxation began in space group C2/m with 6 atoms in the primitive cell, and ended within 0.03 Å of the higher symmetry of space group P4/nmm.", "No lower state came from starting with parallel or opposed spins."]}, "run_times": {"relaxation_and_ground_state": ["The learned potential PET-MAD, first guess at the structure, which DFT may not use (6 atoms): 9 s on 4 vCPUs (Intel Xeon).", "r²SCAN single point, 11 runs (6 atoms): from 12 s (196 k-points, light settings) to 39 s (192 k-points, spin-polarised, light settings) on 4 vCPUs (Intel Xeon), summing to 5.2 min.", "r²SCAN single point, 7 runs (spin-polarised, light settings): from 10 s (6 atoms, 192 k-points) to 63 s (12 atoms, 96 k-points) on 16 vCPUs, summing to 4.0 min.", "r²SCAN relaxation, 2 runs (6 atoms): 27 s (256 k-points, 9 steps) and 51 s (500 k-points, 7 steps) on 16 vCPUs (Intel Xeon).", "r²SCAN single point with band energies (6 atoms, 256 k-points, bands at 339 k-points): 14 s on 16 vCPUs (Intel Xeon).", "r²SCAN single point with density of states (6 atoms, 108 k-points, 864-point k-mesh for the density of states): 11 s on 16 vCPUs (Intel Xeon).", "r²SCAN+SOC single point with density of states (6 atoms, 108 k-points, 864-point k-mesh for the density of states): 30 s on 16 vCPUs (Intel Xeon).", "Together these used 2.0 vCPU-hours."]}}